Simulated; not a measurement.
{"formula": "C10H21ClN2O", "space_group": "P2_1", "property": "Bader charges", "method": {"name": "r²SCAN+rVV10, with Bader's analysis of the density", "program": "our DFT code", "known_error": "In our tests on over 100 crystals, our DFT code's and VASP's mean charges of an element differed by 0.01 e in the median, and by about 0.3 e at most, in perchlorates, where our DFT code's match a calculation with all the electrons."}, "notes": ["Sites are numbered by element in the order of the structure's list, and are given only where an element's atoms differ by 0.05 e or more.", "A Bader charge is not an oxidation state: in a salt it's usually smaller, and in an alloy it also counts how the atoms share the space.", "Our own script averages the atoms' charges, and gives any maximum of the density on a bond between two like atoms of a non-metal or metalloid to those atoms.", "The remaining notes are on the crystal's structure and ground state.", "In a crystal of molecules, the gap in r²SCAN+rVV10 was typically 35 to 45% narrower than by G₀W₀ in our tests."], "values": {"mean_charges_e": {"C": 0.24, "H": 0.1, "O": -1.23, "N": -1.2, "Cl": -0.78}, "charges_of_unlike_sites_e": {"C1": 0.37, "C2": 0.27, "C3": 0.53, "C4": 0.24, "C5": 0.01, "C6": -0.05, "C7": -0.06, "C8": 0.23, "C9": -0.07, "C10": 0.88, "H1": 0.09, "H2": 0.03, "H3": 0.03, "H4": 0.05, "H5": 0.07, "H6": 0.09, "H7": 0.05, "H8": 0.05, "H9": 0.09, "H10": 0.09, "H11": 0.49, "H12": 0.05, "H13": 0.04, "H14": 0.04, "H15": 0.03, "H16": 0.05, "H17": 0.5, "H18": 0.08, "H19": 0.09, "H20": 0.04, "H21": 0.03, "N1": -1.09, "N2": -1.31}, "mean_basin_volumes_Å3": {"C": 8.8, "H": 5.8, "O": 17.3, "N": 10.9, "Cl": 36.7}}, "structure": {"cell": {"a": 5.26, "b": 11.459, "c": 9.775, "beta": 102.81}, "sites": [["C", "2a", 0.0206, 0, 0.2876], ["C", "2a", 0.0498, 0.9105, 0.0618], ["C", "2a", 0.072, 0.5962, 0.5034], ["C", "2a", 0.0906, 0.8066, 0.8492], ["C", "2a", 0.1314, 0.4697, 0.8589], ["C", "2a", 0.1603, 0.0367, 0.5838], ["C", "2a", 0.2178, 0.6737, 0.442], ["C", "2a", 0.2486, 0.4544, 0.1666], ["C", "2a", 0.4157, 0.3134, 0.562], ["C", "2a", 0.4392, 0.7344, 0.5181], ["H", "2a", 0.0242, 0.2652, 0.2446], ["H", "2a", 0.0768, 0.9198, 0.3474], ["H", "2a", 0.1293, 0.9422, 0.5842], ["H", "2a", 0.1463, 0.8352, 0.1197], ["H", "2a", 0.118, 0.526, 0.177], ["H", "2a", 0.1956, 0.9719, 0.0407], ["H", "2a", 0.2006, 0.0467, 0.2817], ["H", "2a", 0.1562, 0.6872, 0.3299], ["H", "2a", 0.2083, 0.7434, 0.9189], ["H", "2a", 0.2017, 0.0696, 0.691], ["H", "2a", 0.215, 0.2975, 0.0519], ["H", "2a", 0.2177, 0.8733, 0.8214], ["H", "2a", 0.2134, 0.5491, 0.9131], ["H", "2a", 0.2065, 0.2985, 0.5257], ["H", "2a", 0.2934, 0.4114, 0.8528], ["H", "2a", 0.3323, 0.0512, 0.5405], ["H", "2a", 0.292, 0.6179, 0.6954], ["H", "2a", 0.3323, 0.4143, 0.2674], ["H", "2a", 0.4015, 0.4872, 0.118], ["H", "2a", 0.4691, 0.2988, 0.6751], ["H", "2a", 0.5475, 0.9047, 0.4599], ["O", "2a", 0.4785, 0.2254, 0.3512], ["N", "2a", 0.0932, 0.3636, 0.0765], ["N", "2a", 0.135, 0.5722, 0.6403], ["Cl", "2a", 0.3319, 0.1672, 0.9392]], "relaxed_in": "r²SCAN+rVV10", "starting_structure": "a measured one from the Crystallography Open Database"}, "ground_state": {"method": "r²SCAN+rVV10", "program": "our DFT code", "energy_above_hull_meV_per_atom": 116, "magnetic_order": "none"}, "notes_on_the_results": {"notes": ["The remaining notes are on the crystal's structure and ground state.", "Its volume ends 5% smaller than in the measured structure from which it began. The calculation leaves out thermal and zero-point expansion."]}, "run_times": {"this_property": ["Our DFT code, r²SCAN+rVV10 single point with Bader charges (70 atoms, 72 k-points): 38 s on 16 vCPUs (Intel Xeon)."]}}